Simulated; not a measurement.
{"series": "dissociative adsorption, as the reaction changes (crystal: Si; face: (001)-2×1; cover of the other sites: none; at whichever two nearby dimer atoms give the lowest path (bare Si and bare Si))", "what_changes": "the reaction", "about": "These values are gathered from the members' own records, and the series may have further members that aren't given here. A pair of members is compared in the methods that have both. The methods disagree on it if two put it in opposite orders, each by more than any stated margin, and it's otherwise too close to tell if one is within that margin. Signs are counted likewise. A percentage is null where the mean size is within the margin. Agreement between methods doesn't show that they're right.", "quantities": [{"quantity": "the barrier from the lowest earlier minimum on the surface to the saddle, in eV", "methods_and_checks": ["Plane-wave PAW DFT on slabs in VASP 6.6.1, with no zero-point terms. A learned potential proposed the structures, r²SCAN+rVV10 converged them, and any other method is a single point on those. This sort of step missed our check against measurements. Against 3 measured activation energies of hydrides' and HCl's sticking on Si(001) and Ge(001), with zero-point terms added and the lowest of our mechanisms for each, r²SCAN+rVV10 was off by 0.33 eV on average (98% of their mean size), and too low in each. On the same structures the error was 0.26 eV (77%) in HSE06-D3(BJ), 0.21 eV (62%) in rev-vdW-DF2, 0.19 eV (57%) in RPBE. An apparent activation energy of sticking is only a rough measure of the saddle's energy from the gas. These checks, and any counts of repeated searches, are from calculations in our DFT code, another code. On our DFT code's structures for 81 cases, VASP's barriers and energies differed from that code's by a mean 0.016 eV in r²SCAN+rVV10 (1.4% of their mean size), by 0.009 eV or less in HSE06-D3(BJ) and RPBE (under 1%), and by 0.031 eV in rev-vdW-DF2 (3%). In the 38 quickest of 64 cases that were repeated whole, r²SCAN+rVV10's values differed by a median 0.013 eV (1%). But three of those searches ended with another path or site, and had values up to fourfold, or 1.5 eV, apart. RPBE has no dispersion term, so can put a state that dispersion binds, as it does a large adsorbed molecule, far too high. The methods' agreement is therefore also counted without it."], "members": [{"member": "Al(CH₃)₃(g) → Al(CH₃)₂* + CH₃*", "note": "A path with no barrier was found."}, {"member": "AlCl₃(g) → AlCl₂* + Cl*", "note": "Its own record lists a doubt. In its lowest product a fragment is also bonded to a further atom of the surface, and other members may have missed such a form. Its saddle is very loose, or another motion's.", "r²SCAN+rVV10": 0.24, "HSE06-D3(BJ)": 0.21, "rev-vdW-DF2": 0.25, "RPBE": 0.01}, {"member": "B(CH₃)₃(g) → B(CH₃)₂* + CH₃*", "r²SCAN+rVV10": 0.19, "HSE06-D3(BJ)": 0.2, "rev-vdW-DF2": 0.27, "RPBE": 0.28}, {"member": "In(CH₃)₃(g) → In(CH₃)₂* + CH₃*", "note": "A path with no barrier was found."}, {"member": "Sb(CH₃)₃(g) → Sb(CH₃)₂* + CH₃*", "note": "Its own record lists a doubt.", "r²SCAN+rVV10": 1.02, "HSE06-D3(BJ)": 1.18, "rev-vdW-DF2": 0.89, "RPBE": 1.09}], "agreement": {"margin": 0.03, "all methods but RPBE": {"on_each_member's_sign": {"agree": 3, "disagree": 0}, "on_each_pair's_order": {"agree": 2, "disagree": 0, "too_close_to_tell": 1}}, "all methods": {"on_each_member's_sign": {"agree": 2, "disagree": 0, "too_close_to_tell": 1}, "on_each_pair's_order": {"agree": 2, "disagree": 1}}, "HSE06-D3(BJ) against r²SCAN+rVV10": {"on_each_member's_sign": {"agree": 3, "disagree": 0}, "on_each_pair's_order": {"agree": 2, "disagree": 0, "too_close_to_tell": 1}, "mean_difference": 0.0467, "mean_absolute_difference_as_percent_of_the_mean_size": 13.8, "mean_absolute_difference_in_changes_between_members_as_percent_of_their_mean_size": 22.9}, "rev-vdW-DF2 against r²SCAN+rVV10": {"on_each_member's_sign": {"agree": 3, "disagree": 0}, "on_each_pair's_order": {"agree": 2, "disagree": 0, "too_close_to_tell": 1}, "mean_difference": -0.0133, "mean_absolute_difference_as_percent_of_the_mean_size": 15.2, "mean_absolute_difference_in_changes_between_members_as_percent_of_their_mean_size": 25.3}, "RPBE against r²SCAN+rVV10": {"on_each_member's_sign": {"agree": 2, "disagree": 0, "too_close_to_tell": 1}, "on_each_pair's_order": {"agree": 2, "disagree": 1}, "mean_difference": -0.0233, "mean_absolute_difference_as_percent_of_the_mean_size": 26.9, "mean_absolute_difference_in_changes_between_members_as_percent_of_their_mean_size": 38.6}}}, {"quantity": "the largest rise on the whole way from the reactants to the products, any desorption included, in eV", "methods_and_checks": ["Plane-wave PAW DFT on slabs in VASP 6.6.1, with no zero-point terms. A learned potential proposed the structures, r²SCAN+rVV10 converged them, and any other method is a single point on those. This sort of step missed our check against measurements. Against 3 measured activation energies of hydrides' and HCl's sticking on Si(001) and Ge(001), with zero-point terms added and the lowest of our mechanisms for each, r²SCAN+rVV10 was off by 0.33 eV on average (98% of their mean size), and too low in each. On the same structures the error was 0.26 eV (77%) in HSE06-D3(BJ), 0.21 eV (62%) in rev-vdW-DF2, 0.19 eV (57%) in RPBE. An apparent activation energy of sticking is only a rough measure of the saddle's energy from the gas. These checks, and any counts of repeated searches, are from calculations in our DFT code, another code. On our DFT code's structures for 81 cases, VASP's barriers and energies differed from that code's by a mean 0.016 eV in r²SCAN+rVV10 (1.4% of their mean size), by 0.009 eV or less in HSE06-D3(BJ) and RPBE (under 1%), and by 0.031 eV in rev-vdW-DF2 (3%). In the 38 quickest of 64 cases that were repeated whole, r²SCAN+rVV10's values differed by a median 0.013 eV (1%). But three of those searches ended with another path or site, and had values up to fourfold, or 1.5 eV, apart. RPBE has no dispersion term, so can put a state that dispersion binds, as it does a large adsorbed molecule, far too high. The methods' agreement is therefore also counted without it."], "members": [{"member": "Al(CH₃)₃(g) → Al(CH₃)₂* + CH₃*", "note": "A path with no barrier was found. The rise from the adsorbed complex is unknown."}, {"member": "AlCl₃(g) → AlCl₂* + Cl*", "note": "Its own record lists a doubt. In its lowest product a fragment is also bonded to a further atom of the surface, and other members may have missed such a form. Its saddle is very loose, or another motion's.", "r²SCAN+rVV10": 0.24, "HSE06-D3(BJ)": 0.21, "rev-vdW-DF2": 0.25, "RPBE": 0.01}, {"member": "B(CH₃)₃(g) → B(CH₃)₂* + CH₃*", "r²SCAN+rVV10": 0.19, "HSE06-D3(BJ)": 0.2, "rev-vdW-DF2": 0.27, "RPBE": 0.39}, {"member": "In(CH₃)₃(g) → In(CH₃)₂* + CH₃*", "note": "A path with no barrier was found. The rise from the adsorbed complex is unknown."}, {"member": "Sb(CH₃)₃(g) → Sb(CH₃)₂* + CH₃*", "note": "Its own record lists a doubt.", "r²SCAN+rVV10": 1.02, "HSE06-D3(BJ)": 1.18, "rev-vdW-DF2": 0.89, "RPBE": 1.09}], "agreement": {"margin": 0.03, "all methods but RPBE": {"on_each_member's_sign": {"agree": 3, "disagree": 0}, "on_each_pair's_order": {"agree": 2, "disagree": 0, "too_close_to_tell": 1}}, "all methods": {"on_each_member's_sign": {"agree": 2, "disagree": 0, "too_close_to_tell": 1}, "on_each_pair's_order": {"agree": 2, "disagree": 1}}, "HSE06-D3(BJ) against r²SCAN+rVV10": {"on_each_member's_sign": {"agree": 3, "disagree": 0}, "on_each_pair's_order": {"agree": 2, "disagree": 0, "too_close_to_tell": 1}, "mean_difference": 0.0467, "mean_absolute_difference_as_percent_of_the_mean_size": 13.8, "mean_absolute_difference_in_changes_between_members_as_percent_of_their_mean_size": 22.9}, "rev-vdW-DF2 against r²SCAN+rVV10": {"on_each_member's_sign": {"agree": 3, "disagree": 0}, "on_each_pair's_order": {"agree": 2, "disagree": 0, "too_close_to_tell": 1}, "mean_difference": -0.0133, "mean_absolute_difference_as_percent_of_the_mean_size": 15.2, "mean_absolute_difference_in_changes_between_members_as_percent_of_their_mean_size": 25.3}, "RPBE against r²SCAN+rVV10": {"on_each_member's_sign": {"agree": 2, "disagree": 0, "too_close_to_tell": 1}, "on_each_pair's_order": {"agree": 2, "disagree": 1}, "mean_difference": 0.0133, "mean_absolute_difference_as_percent_of_the_mean_size": 34.5, "mean_absolute_difference_in_changes_between_members_as_percent_of_their_mean_size": 51.8}}}, {"quantity": "the saddle's energy from the gas, in eV", "methods_and_checks": ["Plane-wave PAW DFT on slabs in VASP 6.6.1, with no zero-point terms. A learned potential proposed the structures, r²SCAN+rVV10 converged them, and any other method is a single point on those. This sort of step missed our check against measurements. Against 3 measured activation energies of hydrides' and HCl's sticking on Si(001) and Ge(001), with zero-point terms added and the lowest of our mechanisms for each, r²SCAN+rVV10 was off by 0.33 eV on average (98% of their mean size), and too low in each. On the same structures the error was 0.26 eV (77%) in HSE06-D3(BJ), 0.21 eV (62%) in rev-vdW-DF2, 0.19 eV (57%) in RPBE. An apparent activation energy of sticking is only a rough measure of the saddle's energy from the gas. These checks, and any counts of repeated searches, are from calculations in our DFT code, another code. On our DFT code's structures for 81 cases, VASP's barriers and energies differed from that code's by a mean 0.016 eV in r²SCAN+rVV10 (1.4% of their mean size), by 0.009 eV or less in HSE06-D3(BJ) and RPBE (under 1%), and by 0.031 eV in rev-vdW-DF2 (3%). In the 38 quickest of 64 cases that were repeated whole, r²SCAN+rVV10's values differed by a median 0.013 eV (1%). But three of those searches ended with another path or site, and had values up to fourfold, or 1.5 eV, apart. RPBE has no dispersion term, so can put a state that dispersion binds, as it does a large adsorbed molecule, far too high. The methods' agreement is therefore also counted without it."], "members": [{"member": "Al(CH₃)₃(g) → Al(CH₃)₂* + CH₃*", "note": "A path with no barrier was found."}, {"member": "AlCl₃(g) → AlCl₂* + Cl*", "note": "Its own record lists a doubt. In its lowest product a fragment is also bonded to a further atom of the surface, and other members may have missed such a form. Its saddle is very loose, or another motion's.", "r²SCAN+rVV10": -1.93, "HSE06-D3(BJ)": -2.13, "rev-vdW-DF2": -1.82, "RPBE": -1.2}, {"member": "B(CH₃)₃(g) → B(CH₃)₂* + CH₃*", "r²SCAN+rVV10": -0.42, "HSE06-D3(BJ)": -0.49, "rev-vdW-DF2": -0.41, "RPBE": 0.39}, {"member": "In(CH₃)₃(g) → In(CH₃)₂* + CH₃*", "note": "A path with no barrier was found."}, {"member": "Sb(CH₃)₃(g) → Sb(CH₃)₂* + CH₃*", "note": "Its own record lists a doubt.", "r²SCAN+rVV10": -0.69, "HSE06-D3(BJ)": -0.81, "rev-vdW-DF2": -0.65, "RPBE": 0.34}], "agreement": {"margin": 0.03, "all methods but RPBE": {"on_each_member's_sign": {"agree": 3, "disagree": 0}, "on_each_pair's_order": {"agree": 3, "disagree": 0}}, "all methods": {"on_each_member's_sign": {"agree": 1, "disagree": 2}, "on_each_pair's_order": {"agree": 3, "disagree": 0}}, "HSE06-D3(BJ) against r²SCAN+rVV10": {"on_each_member's_sign": {"agree": 3, "disagree": 0}, "on_each_pair's_order": {"agree": 3, "disagree": 0}, "mean_difference": -0.13, "mean_absolute_difference_as_percent_of_the_mean_size": 12.8, "mean_absolute_difference_in_changes_between_members_as_percent_of_their_mean_size": 8.6}, "rev-vdW-DF2 against r²SCAN+rVV10": {"on_each_member's_sign": {"agree": 3, "disagree": 0}, "on_each_pair's_order": {"agree": 3, "disagree": 0}, "mean_difference": 0.0533, "mean_absolute_difference_as_percent_of_the_mean_size": 5.3, "mean_absolute_difference_in_changes_between_members_as_percent_of_their_mean_size": 6.6}, "RPBE against r²SCAN+rVV10": {"on_each_member's_sign": {"agree": 1, "disagree": 2}, "on_each_pair's_order": {"agree": 3, "disagree": 0}, "mean_difference": 0.857, "mean_absolute_difference_as_percent_of_the_mean_size": 84.5, "mean_absolute_difference_in_changes_between_members_as_percent_of_their_mean_size": 19.9}}}, {"quantity": "the adsorption energy, in eV", "methods_and_checks": ["Plane-wave PAW DFT on slabs in VASP 6.6.1, with no zero-point terms. A learned potential proposed the structures, r²SCAN+rVV10 converged them, and any other method is a single point on those. This sort of step missed our check against measurements. Against 3 measured activation energies of hydrides' and HCl's sticking on Si(001) and Ge(001), with zero-point terms added and the lowest of our mechanisms for each, r²SCAN+rVV10 was off by 0.33 eV on average (98% of their mean size), and too low in each. On the same structures the error was 0.26 eV (77%) in HSE06-D3(BJ), 0.21 eV (62%) in rev-vdW-DF2, 0.19 eV (57%) in RPBE. An apparent activation energy of sticking is only a rough measure of the saddle's energy from the gas. These checks, and any counts of repeated searches, are from calculations in our DFT code, another code. On our DFT code's structures for 81 cases, VASP's barriers and energies differed from that code's by a mean 0.016 eV in r²SCAN+rVV10 (1.4% of their mean size), by 0.009 eV or less in HSE06-D3(BJ) and RPBE (under 1%), and by 0.031 eV in rev-vdW-DF2 (3%). In the 38 quickest of 64 cases that were repeated whole, r²SCAN+rVV10's values differed by a median 0.013 eV (1%). But three of those searches ended with another path or site, and had values up to fourfold, or 1.5 eV, apart. RPBE has no dispersion term, so can put a state that dispersion binds, as it does a large adsorbed molecule, far too high. The methods' agreement is therefore also counted without it."], "members": [{"member": "Al(CH₃)₃(g) → Al(CH₃)₂* + CH₃*", "note": "Its own record lists a doubt. In its lowest product a fragment is also bonded to a further atom of the surface, and other members may have missed such a form.", "r²SCAN+rVV10": -0.94, "HSE06-D3(BJ)": -1.03, "rev-vdW-DF2": -0.92, "RPBE": -0.11}, {"member": "AlCl₃(g) → AlCl₂* + Cl*", "note": "Its own record lists a doubt. In its lowest product a fragment is also bonded to a further atom of the surface, and other members may have missed such a form.", "r²SCAN+rVV10": -2.17, "HSE06-D3(BJ)": -2.34, "rev-vdW-DF2": -2.07, "RPBE": -1.21}, {"member": "B(CH₃)₃(g) → B(CH₃)₂* + CH₃*", "r²SCAN+rVV10": -0.6, "HSE06-D3(BJ)": -0.69, "rev-vdW-DF2": -0.68, "RPBE": 0.12}, {"member": "In(CH₃)₃(g) → In(CH₃)₂* + CH₃*", "r²SCAN+rVV10": -0.95, "HSE06-D3(BJ)": -1.04, "rev-vdW-DF2": -0.91, "RPBE": 0.03}, {"member": "Sb(CH₃)₃(g) → Sb(CH₃)₂* + CH₃*", "note": "Its own record lists a doubt.", "r²SCAN+rVV10": -1.7, "HSE06-D3(BJ)": -1.99, "rev-vdW-DF2": -1.55, "RPBE": -0.76}], "agreement": {"margin": 0.03, "all methods but RPBE": {"on_each_member's_sign": {"agree": 5, "disagree": 0}, "on_each_pair's_order": {"agree": 9, "disagree": 0, "too_close_to_tell": 1}}, "all methods": {"on_each_member's_sign": {"agree": 3, "disagree": 1, "too_close_to_tell": 1}, "on_each_pair's_order": {"agree": 9, "disagree": 0, "too_close_to_tell": 1}}, "HSE06-D3(BJ) against r²SCAN+rVV10": {"on_each_member's_sign": {"agree": 5, "disagree": 0}, "on_each_pair's_order": {"agree": 9, "disagree": 0, "too_close_to_tell": 1}, "mean_difference": -0.146, "mean_absolute_difference_as_percent_of_the_mean_size": 11.5, "mean_absolute_difference_in_changes_between_members_as_percent_of_their_mean_size": 12.3}, "rev-vdW-DF2 against r²SCAN+rVV10": {"on_each_member's_sign": {"agree": 5, "disagree": 0}, "on_each_pair's_order": {"agree": 9, "disagree": 0, "too_close_to_tell": 1}, "mean_difference": 0.046, "mean_absolute_difference_as_percent_of_the_mean_size": 6.1, "mean_absolute_difference_in_changes_between_members_as_percent_of_their_mean_size": 13.8}, "RPBE against r²SCAN+rVV10": {"on_each_member's_sign": {"agree": 3, "disagree": 1, "too_close_to_tell": 1}, "on_each_pair's_order": {"agree": 9, "disagree": 0, "too_close_to_tell": 1}, "mean_difference": 0.886, "mean_absolute_difference_as_percent_of_the_mean_size": 69.7, "mean_absolute_difference_in_changes_between_members_as_percent_of_their_mean_size": 16.7}}}, {"quantity": "the reaction energy, in eV", "methods_and_checks": ["Plane-wave PAW DFT on slabs in VASP 6.6.1, with no zero-point terms. A learned potential proposed the structures, r²SCAN+rVV10 converged them, and any other method is a single point on those. This sort of step missed our check against measurements. Against 3 measured activation energies of hydrides' and HCl's sticking on Si(001) and Ge(001), with zero-point terms added and the lowest of our mechanisms for each, r²SCAN+rVV10 was off by 0.33 eV on average (98% of their mean size), and too low in each. On the same structures the error was 0.26 eV (77%) in HSE06-D3(BJ), 0.21 eV (62%) in rev-vdW-DF2, 0.19 eV (57%) in RPBE. An apparent activation energy of sticking is only a rough measure of the saddle's energy from the gas. These checks, and any counts of repeated searches, are from calculations in our DFT code, another code. On our DFT code's structures for 81 cases, VASP's barriers and energies differed from that code's by a mean 0.016 eV in r²SCAN+rVV10 (1.4% of their mean size), by 0.009 eV or less in HSE06-D3(BJ) and RPBE (under 1%), and by 0.031 eV in rev-vdW-DF2 (3%). In the 38 quickest of 64 cases that were repeated whole, r²SCAN+rVV10's values differed by a median 0.013 eV (1%). But three of those searches ended with another path or site, and had values up to fourfold, or 1.5 eV, apart. RPBE has no dispersion term, so can put a state that dispersion binds, as it does a large adsorbed molecule, far too high. The methods' agreement is therefore also counted without it."], "members": [{"member": "Al(CH₃)₃(g) → Al(CH₃)₂* + CH₃*", "note": "Its own record lists a doubt. In its lowest product a fragment is also bonded to a further atom of the surface, and other members may have missed such a form.", "r²SCAN+rVV10": -2.77, "HSE06-D3(BJ)": -2.76, "rev-vdW-DF2": -2.37, "RPBE": -1.64}, {"member": "AlCl₃(g) → AlCl₂* + Cl*", "note": "Its own record lists a doubt. In its lowest product a fragment is also bonded to a further atom of the surface, and other members may have missed such a form.", "r²SCAN+rVV10": -2.3, "HSE06-D3(BJ)": -2.45, "rev-vdW-DF2": -2.15, "RPBE": -1.37}, {"member": "B(CH₃)₃(g) → B(CH₃)₂* + CH₃*", "r²SCAN+rVV10": -2.17, "HSE06-D3(BJ)": -2.2, "rev-vdW-DF2": -1.97, "RPBE": -1.33}, {"member": "In(CH₃)₃(g) → In(CH₃)₂* + CH₃*", "note": "In RPBE another of its products lies lower.", "r²SCAN+rVV10": -3.32, "HSE06-D3(BJ)": -3.41, "rev-vdW-DF2": -3.07, "RPBE": -2.17}, {"member": "Sb(CH₃)₃(g) → Sb(CH₃)₂* + CH₃*", "note": "Its own record lists a doubt.", "r²SCAN+rVV10": -3.18, "HSE06-D3(BJ)": -3.37, "rev-vdW-DF2": -2.96, "RPBE": -2.01}], "agreement": {"margin": 0.03, "all methods but RPBE": {"on_each_member's_sign": {"agree": 5, "disagree": 0}, "on_each_pair's_order": {"agree": 10, "disagree": 0}}, "all methods": {"on_each_member's_sign": {"agree": 5, "disagree": 0}, "on_each_pair's_order": {"agree": 10, "disagree": 0}}, "HSE06-D3(BJ) against r²SCAN+rVV10": {"on_each_member's_sign": {"agree": 5, "disagree": 0}, "on_each_pair's_order": {"agree": 10, "disagree": 0}, "mean_difference": -0.09, "mean_absolute_difference_as_percent_of_the_mean_size": 3.4, "mean_absolute_difference_in_changes_between_members_as_percent_of_their_mean_size": 16.4}, "rev-vdW-DF2 against r²SCAN+rVV10": {"on_each_member's_sign": {"agree": 5, "disagree": 0}, "on_each_pair's_order": {"agree": 10, "disagree": 0}, "mean_difference": 0.244, "mean_absolute_difference_as_percent_of_the_mean_size": 8.9, "mean_absolute_difference_in_changes_between_members_as_percent_of_their_mean_size": 17.3}, "RPBE against r²SCAN+rVV10": {"on_each_member's_sign": {"agree": 5, "disagree": 0}, "on_each_pair's_order": {"agree": 10, "disagree": 0}, "mean_difference": 1.04, "mean_absolute_difference_as_percent_of_the_mean_size": 38.0, "mean_absolute_difference_in_changes_between_members_as_percent_of_their_mean_size": 27.7}}}]}